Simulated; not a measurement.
{"material": "amorphous SiO₂/largely crystalline HfO₂ with an oxide layer of Cs", "family": "dipole layers between amorphous silica and largely crystalline hafnia", "design": {"dopant": "Cs", "codopant": null, "share": 50}, "added_cations_1e14_per_cm2": {"Cs": 7.26}, "method": "Learned potentials made this structure. NEP89 quenched the two films, and PET-MAD relaxed them, and then, with every mass set to 25 u, melted the middle of the stack at 5000 K, held it at 3200 K for 4.5 ps, cooled it to 1400 K in 9 ps and then to 100 K, and relaxed it. r²SCAN at 500 eV (PAW, Γ point, dipole correction) then relaxed it for up to 12 steps, towards 0.12 eV/Å. Atoms tagged 0 stayed where the potentials put them, and those tagged 2 moved as one body. The undoped stacks' and crystalline oxides' values were calculated beforehand in the DFT code, with the same PAW files. A threshold shift is the vacuum step of a blank, which is the same stack with a layer of HfO₂, less this stack's.", "check_against_measurements": "This method missed its check: for six elements, differences between mean shifts were 0.32 V off, where 0.25 was allowed and predicting no change gives 0.44. That supports a large change's direction, and not its size. The other quantities are unchecked. No measured shift was compared for Cs.", "limits": "There is no silicon channel, gate metal or fixed charge, and the layer was put at the interface by hand. The potentials have no explicit long-range electrostatics. PET-MAD's energies favour large dipoles more than r²SCAN's do, so it probably exaggerates differences between layers. The slab's free faces can set its gap. The melt's height is fixed by an assumed volume for each oxide, which the added thickness mostly repeats.", "note": "This is one small glass. Its step scatters from glass to glass by 0.6 to 1.2 V, depending on the layer, so only the mean of many is a prediction. A state's shares are as the DFT code divides it among the atoms, and another division would give other shares.", "zero_of_the_shifts": "The blank only adds HfO₂ to HfO₂, which should shift nothing, yet its vacuum step lies 0.26 ± 0.05 V from that of the stack with no layer, for an unknown cause. So the zero of these shifts is unsure by about that much, and those from the blank were mostly more negative than the measured ones.", "threshold_shift_of_all_cells_V": {"mean": -2.41, "standard_error": 0.131, "cells": 118, "mean_from_the_stack_with_no_layer": -2.133}, "left_out_of_the_mean_because": "the gap was under 0.2 eV", "r2SCAN": {"vacuum_step_hafnia_less_silica_eV": 2.792, "slab_gap_eV": 0.008, "highest_filled_state_shares": {"O": 0.88, "Si": 0.06, "Hf": 0.04, "Cs": 0.01}, "lowest_empty_state_shares": {"O": 0.55, "Si": 0.45, "Hf": 0.01, "Cs": 0.0}, "threshold_shift_V": -4.583, "largest_force_left_eV_per_angstrom": 0.631, "dopants": {"Cs": {"effective_coordination_number": 4.05, "oxygen_bond_angstrom": 2.92, "share_of_its_oxygens_on_Si": 0.18, "share_of_its_oxygens_on_Hf": 0.82}}, "Si_O_Si_bridges": 47, "oxygens_on_one_Si": 1, "O_O_bonds": 0}, "structure_from_the_learned_potentials": {"cell_angstrom": [10.5, 10.5, 31.0], "elements": "O O Si O Si O Si O O O O Si O Si O O Si O O O O O O Si O O O O Si O O O Si Si Si O O Si O O Si O Si O O Si Si O O Si O Si Si O Si Si O O O O O O O O O O O Si O O Si Si Hf O O Hf O Hf Hf O O O O O O Hf O Hf O O O O O Hf Hf O Hf Hf O O Hf Hf O O Hf Hf Hf O O Hf O Hf O O O O O O Hf Hf O O O Hf O Hf O O O O O O O O O O O O Hf O O O Hf Hf Cs O Cs O Cs O Cs Cs Cs Cs O Cs", "tags": "111000110001001010101111110011110111101001001100010100001011100110110101222222112212222211212222122111211211212111222212121211211121111121121121111111111111", "positions_angstrom": [[7.091, 2.664, 10.632], [1.873, 5.902, 12.159], [0.608, 6.251, 11.155], [10.055, 2.446, 9.258], [4.059, 4.326, 6.308], [10.076, 6.903, 8.1], [3.43, 6.177, 11.68], [7.942, 1.321, 12.695], [9.13, 8.247, 6.222], [6.52, 6.773, 8.063], [8.006, 0.011, 6.154], [4.398, 8.873, 10.889], [5.602, 4.932, 6.242], [1.937, 6.441, 6.0], [1.177, 7.35, 10.061], [5.473, 0.71, 6.891], [6.31, 5.37, 12.166], [7.048, 4.171, 8.295], [7.279, 6.659, 12.494], [9.766, 10.467, 8.006], [8.916, 0.349, 10.431], [5.601, 8.079, 10.21], [3.595, 9.513, 9.587], [2.586, 0.139, 9.171], [4.805, 3.28, 9.63], [9.844, 6.919, 11.921], [3.003, 5.303, 5.462], [2.064, 6.485, 7.626], [8.912, 0.156, 12.015], [6.868, 3.971, 12.862], [2.086, 3.353, 9.601], [4.722, 5.645, 12.56], [3.913, 1.186, 6.735], [8.378, 7.619, 11.702], [6.357, 3.783, 9.706], [4.343, 0.305, 14.512], [3.517, 5.503, 10.216], [9.46, 9.825, 6.516], [6.392, 5.167, 10.568], [7.665, 1.368, 8.348], [1.809, 9.397, 6.258], [8.083, 7.73, 10.103], [6.841, 5.403, 7.24], [6.835, 9.361, 8.267], [8.4, 9.135, 12.357], [0.573, 3.336, 10.18], [6.793, 7.977, 9.122], [0.389, 10.054, 5.733], [3.007, 0.001, 6.025], [4.287, 0.666, 13.012], [3.948, 2.685, 6.016], [3.466, 4.154, 9.328], [1.074, 7.456, 8.461], [0.328, 6.162, 5.695], [9.141, 1.09, 9.022], [9.542, 6.713, 6.573], [2.679, 0.976, 12.518], [3.537, 4.511, 7.789], [4.79, 10.04, 11.887], [5.286, 1.919, 12.543], [0.105, 4.87, 10.438], [3.166, 1.264, 8.18], [1.465, 8.93, 7.821], [0.696, 2.585, 11.624], [3.492, 7.791, 11.651], [2.218, 7.992, 5.496], [0.002, 0.267, 12.484], [6.78, 2.42, 12.221], [8.254, 5.712, 6.46], [1.469, 0.494, 10.227], [6.946, 0.243, 7.397], [1.256, 1.075, 11.802], [9.868, 8.753, 25.1], [2.865, 2.256, 23.531], [8.114, 4.66, 25.527], [8.117, 0.846, 24.012], [9.863, 2.258, 23.529], [4.616, 0.846, 24.015], [4.655, 5.183, 19.596], [7.755, 8.207, 20.82], [2.865, 7.504, 23.515], [1.117, 9.898, 25.532], [4.552, 6.197, 21.99], [8.12, 9.902, 25.533], [9.867, 4.976, 23.712], [6.367, 8.755, 25.104], [6.365, 10.23, 23.723], [1.118, 6.091, 23.995], [4.617, 4.886, 17.727], [8.012, 1.453, 21.818], [4.613, 9.901, 25.538], [8.503, 8.506, 17.38], [9.872, 7.504, 23.512], [2.867, 3.509, 25.113], [6.366, 3.512, 25.108], [8.114, 2.216, 25.484], [2.851, 2.016, 21.206], [9.865, 3.51, 25.111], [9.868, 10.23, 23.716], [6.713, 6.013, 19.235], [0.787, 5.006, 20.146], [7.926, 4.427, 19.433], [4.618, 2.214, 25.488], [8.649, 3.738, 17.664], [6.493, 6.774, 21.236], [1.117, 0.845, 24.01], [9.922, 1.962, 21.35], [1.027, 6.309, 21.863], [1.116, 7.455, 25.471], [9.651, 7.62, 21.274], [1.117, 4.654, 25.528], [10.297, 2.642, 17.998], [9.49, 3.722, 20.479], [4.738, 7.345, 19.972], [6.367, 4.977, 23.707], [8.119, 7.462, 25.466], [6.362, 2.257, 23.528], [2.868, 4.974, 23.714], [2.92, 7.283, 21.27], [8.117, 6.095, 23.993], [1.135, 0.907, 21.889], [4.618, 4.658, 25.529], [6.915, 2.592, 19.507], [2.866, 8.752, 25.103], [2.681, 5.769, 19.844], [10.197, 7.776, 17.974], [1.112, 2.211, 25.485], [10.148, 1.236, 19.46], [1.32, 3.381, 21.215], [0.521, 6.949, 16.445], [6.368, 7.507, 23.514], [0.774, 9.523, 18.015], [6.419, 4.54, 21.084], [2.483, 1.033, 19.559], [9.966, 9.578, 21.131], [8.288, 6.098, 21.96], [4.62, 7.461, 25.466], [9.552, 6.077, 19.449], [6.157, 2.569, 21.354], [2.866, 10.229, 23.719], [0.728, 7.806, 19.854], [4.686, 1.192, 21.86], [4.617, 6.093, 23.994], [1.068, 9.979, 19.986], [6.899, 10.157, 19.44], [0.124, 2.053, 16.209], [3.498, 8.42, 17.815], [4.246, 3.3, 20.398], [1.332, 10.04, 15.329], [1.072, 4.062, 18.365], [8.113, 0.393, 16.095], [4.276, 2.031, 17.593], [6.668, 6.622, 16.539], [9.547, 4.642, 15.033], [2.737, 9.145, 20.82], [2.483, 5.018, 16.03]]}, "structure_after_r2SCAN": {"cell_angstrom": [10.5, 10.5, 31.0], "elements": "O O Si O Si O Si O O O O Si O Si O O Si O O O O O O Si O O O O Si O O O Si Si Si O O Si O O Si O Si O O Si Si O O Si O Si Si O Si Si O O O O O O O O O O O Si O O Si Si Hf O O Hf O Hf Hf O O O O O O Hf O Hf O O O O O Hf Hf O Hf Hf O O Hf Hf O O Hf Hf Hf O O Hf O Hf O O O O O O Hf Hf O O O Hf O Hf O O O O O O O O O O O O Hf O O O Hf Hf Cs O Cs O Cs O Cs Cs Cs Cs O Cs", "tags": "111000110001001010101111110011110111101001001100010100001011100110110101222222112212222211212222122111211211212111222212121211211121111121121121111111111111", "positions_angstrom": [[7.073, 2.669, 10.641], [1.891, 5.923, 12.137], [0.611, 6.245, 11.16], [10.055, 2.446, 9.258], [4.059, 4.326, 6.308], [10.076, 6.903, 8.1], [3.445, 6.222, 11.658], [7.984, 1.365, 12.667], [9.13, 8.247, 6.222], [6.52, 6.773, 8.063], [8.006, 0.011, 6.154], [4.312, 8.946, 10.752], [5.602, 4.932, 6.242], [1.937, 6.441, 6.0], [1.171, 7.336, 10.049], [5.473, 0.71, 6.891], [6.33, 5.407, 12.164], [7.048, 4.171, 8.295], [7.285, 6.71, 12.466], [9.766, 10.467, 8.006], [8.987, 0.36, 10.44], [5.597, 8.159, 10.184], [3.496, 9.455, 9.436], [2.431, 0.126, 9.116], [4.806, 3.309, 9.633], [9.855, 6.948, 11.897], [3.003, 5.303, 5.462], [2.064, 6.485, 7.626], [8.975, 0.199, 12.046], [6.875, 4.003, 12.853], [2.066, 3.399, 9.601], [4.742, 5.686, 12.527], [3.913, 1.186, 6.735], [8.394, 7.652, 11.688], [6.359, 3.798, 9.726], [4.528, 0.012, 14.406], [3.528, 5.529, 10.194], [9.46, 9.825, 6.516], [6.424, 5.189, 10.561], [7.665, 1.368, 8.348], [1.809, 9.397, 6.258], [8.087, 7.748, 10.086], [6.841, 5.403, 7.24], [6.835, 9.361, 8.267], [8.45, 9.162, 12.338], [0.569, 3.329, 10.215], [6.793, 7.977, 9.122], [0.389, 10.054, 5.733], [3.007, 0.001, 6.025], [4.304, 0.647, 13.016], [3.948, 2.685, 6.016], [3.457, 4.163, 9.338], [1.074, 7.456, 8.461], [0.328, 6.162, 5.695], [9.141, 1.09, 9.022], [9.542, 6.713, 6.573], [2.678, 1.175, 12.854], [3.537, 4.511, 7.789], [4.593, 10.212, 11.67], [5.321, 1.926, 12.633], [0.084, 4.87, 10.449], [3.166, 1.264, 8.18], [1.465, 8.93, 7.821], [0.703, 2.634, 11.677], [3.51, 7.827, 11.594], [2.218, 7.992, 5.496], [0.039, 0.318, 12.556], [6.791, 2.436, 12.247], [8.254, 5.712, 6.46], [1.776, 0.576, 10.514], [6.946, 0.243, 7.397], [1.336, 1.152, 11.975], [9.779, 7.139, 24.789], [2.776, 0.641, 23.22], [8.024, 3.045, 25.216], [8.028, -0.769, 23.7], [9.774, 0.644, 23.217], [4.526, -0.769, 23.704], [4.601, 3.53, 19.582], [7.678, 6.862, 20.898], [2.776, 5.889, 23.204], [1.027, 8.283, 25.221], [4.427, 4.591, 21.633], [8.03, 8.288, 25.221], [9.778, 3.362, 23.401], [6.278, 7.14, 24.793], [6.276, 8.616, 23.411], [1.029, 4.477, 23.684], [4.635, 3.207, 17.697], [7.989, -0.2, 21.548], [4.524, 8.287, 25.226], [8.771, 6.388, 16.742], [9.782, 5.89, 23.201], [2.778, 1.895, 24.802], [6.277, 1.898, 24.797], [8.025, 0.602, 25.173], [2.836, 0.299, 20.897], [9.776, 1.896, 24.799], [9.779, 8.616, 23.405], [6.534, 4.644, 19.172], [0.877, 3.382, 19.937], [7.876, 3.154, 19.568], [4.529, 0.6, 25.177], [8.416, 2.744, 17.641], [6.326, 5.529, 21.044], [1.027, -0.77, 23.699], [9.864, 0.442, 21.077], [0.913, 4.772, 21.556], [1.027, 5.841, 25.159], [9.605, 6.006, 21.016], [1.028, 3.039, 25.217], [9.808, 1.315, 17.862], [9.549, 2.25, 20.274], [4.574, 6.138, 19.921], [6.277, 3.363, 23.396], [8.03, 5.847, 25.155], [6.272, 0.642, 23.216], [2.779, 3.36, 23.403], [2.777, 5.93, 20.976], [8.028, 4.48, 23.682], [1.012, -0.696, 21.527], [4.529, 3.044, 25.217], [7.147, 1.109, 19.347], [2.777, 7.138, 24.791], [2.7, 4.175, 19.618], [10.42, 6.09, 17.709], [1.023, 0.596, 25.174], [10.044, -0.241, 19.178], [1.408, 1.778, 20.959], [1.002, 5.232, 16.419], [6.279, 5.893, 23.203], [0.678, 7.979, 17.653], [6.274, 2.893, 20.898], [2.46, -0.509, 19.139], [9.885, 7.896, 20.537], [8.126, 4.497, 21.507], [4.531, 5.846, 25.155], [9.644, 4.763, 19.348], [6.148, 0.905, 21.103], [2.777, 8.614, 23.408], [1.189, 6.309, 19.544], [4.655, -0.474, 21.548], [4.528, 4.479, 23.682], [1.073, 8.47, 19.636], [7.469, 8.627, 19.028], [-0.49, 0.704, 16.054], [3.467, 6.565, 17.424], [4.246, 1.606, 20.134], [1.804, 9.609, 15.646], [0.821, 2.498, 18.111], [8.493, -1.755, 15.479], [4.941, 0.396, 17.549], [6.561, 4.696, 16.366], [9.677, 3.637, 15.041], [2.643, 7.862, 20.815], [2.557, 2.962, 16.008]]}, "run_times": ["melt and quench of 2 cells with the learned potential PET-MAD, 64 runs (156 atoms): 2,062 to 5,764 s each on 4 vCPUs (AMD EPYC, Intel Xeon).", "r²SCAN relaxation, 125 runs (156 atoms): 145 to 1,074 s each on 16 vCPUs (AMD EPYC, Intel Xeon).", "HSE06 single point, 4 runs (156 atoms): 440 to 993 s each on 16 vCPUs (AMD EPYC, Intel Xeon)."]}